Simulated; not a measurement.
{"formula": "Mn3Pd5", "space_group": "Cmmm", "property": "plasma frequency and Fermi velocity", "method": {"name": "r²SCAN", "program": "The DFT code and BoltzTraP2 26.3.1", "known_error": "In our tests on 28 metals, its plasma frequencies missed the measured ones by 13% in the median and were mostly too high, most of all in the magnets Fe and FeSn, at 1.7 and 2.6 times the measured."}, "notes": ["BoltzTraP2 interpolated the bands from 283 irreducible k-points. The sums over the Fermi surface are at 300 K, without spin–orbit coupling. The plasma frequency is Drude's, unscreened. All electrons are taken to have one mean free path λ, which isn't calculated. Correlations that make electrons heavier are left out.", "These are the figures of the magnetic order that is given, and can change much with that order.", "The remaining notes are on the crystal's structure and ground state.", "r²SCAN can give a metal moments that are too large, or that the real one lacks, and can choose the wrong order.", "r²SCAN's large moments on Mn made several metals' volumes over 5% too large in our tests."], "structure": {"cell": {"a": 7.435, "b": 7.968, "c": 4.006}, "sites": [["Mn", "2a", 0, 0, 0], ["Mn", "4j", 0, 0.2668, 0.5], ["Pd", "2b", 0.5, 0, 0], ["Pd", "4e", 0.25, 0.25, 0], ["Pd", "4h", 0.2322, 0, 0.5]], "relaxed_in": "r²SCAN", "starting_structure": "a calculated one from the Materials Project"}, "values": {"plasma_frequency_eV": 4.57, "rms_fermi_velocity_1e5_m_per_s": 6.51, "resistivity_times_mean_free_path_1e-16_ohm_m2": 16.1, "lowest_plasma_frequency_eV": 4.35, "highest_plasma_frequency_eV": 4.7, "resistivity_times_mean_free_path_along_best_axis_1e-16_ohm_m2": 15.4, "resistivity_times_mean_free_path_along_worst_axis_1e-16_ohm_m2": 17.1, "spin_polarisation_of_current_percent": 14}, "ground_state": {"method": "r²SCAN", "program": "dft", "energy_above_hull_meV_per_atom": 2, "magnetic_order": "ferrimagnetic"}, "notes_on_the_results": {"notes": ["The plasma frequency is 4.70 eV along b, 4.64 along a and 4.35 along c, with a root mean square of 4.57.", "The resistivity times λ is 15.4 × 10⁻¹⁶ Ω m² along b, 15.9 along a and 17.1 along c, with a harmonic mean of 16.1.", "The mean plasma frequency is 3.45 eV for the majority spin and 3.00 eV for the minority spin, which add in squares. In these sums the two spins have 0.13 and 0.14 states per eV and atom, with root-mean-square velocities of 7.07 and 5.94 × 10⁵ m/s. With one relaxation time, the current's spin polarisation is 14%, in favour of the majority spin."]}, "run_times": {"this_property": ["r²SCAN single point with band energies, 3 runs (8 atoms, 800 k-points, spin-polarised): from 56 s (bands at 283 k-points) to 75 s (bands at 112 k-points) on 16 vCPUs, summing to 3.2 min.", "BoltzTraP2, band interpolation and Boltzmann transport, 2 runs (8 atoms): 14 s (10 bands, 112 irreducible k-points) and 14 s (11 bands, 283 irreducible k-points) on 4 vCPUs (AMD EPYC).", "Together these used 54 vCPU-minutes."]}}